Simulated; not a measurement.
{"formula": "Ta2CrB6", "space_group": "P6/mmm", "property": "orbital make-up of the electronic states", "method": {"name": "r²SCAN, with Löwdin's projections of the states", "program": "our DFT code", "known_error": "In our tests on 61 crystals, our DFT code and VASP agreed within 0.05 eV on a centre and 1 point on a share nine times in ten, but another choice of orbitals often changes a share by 10 to 60% of itself, and typically moves a centre by 0.1 eV, or by 0.3 for an early metal's d and 0.7 for a metal's p."}, "notes": ["Our DFT code projects the states on free atoms' orbitals, made orthogonal by Löwdin's method, and our own script averages over energy, so counts and shares are approximate.", "A shell's centre is the mean energy of the middle 80% of its filled states, over all its element's atoms, and its marks are the means around their 10% and 90% points. Its count includes its share of the bonds, so a formally empty shell has one too.", "Energies are from the Fermi level, and states are counted down to −17 eV. A shell may have gaps between its marks, so its centre is a mean and needn't be a level. Weight in a distant band can pull a mark far out, and the centre too.", "Densities of states are of both spins, and are converged to about 5%, except beside narrow peaks and in dips. Those at the Fermi level are averaged over about 0.1 eV, so beside a steep edge they take in its tail.", "The rest of the states lies in shells that aren't named, such as most elements' outer s, or in no orbital, as between the atoms. Most metals' empty p shells aren't projected on, so their neighbours' counts and shares take in part of that weight.", "These states are calculated without spin–orbit coupling, which would split Ta 5d.", "The remaining notes are on the crystal's structure and ground state.", "r²SCAN puts the magnetic metals Cr, Fe and Co too low in energy beside many of their compounds, so one that has been made can seem unstable, most of all where that element is among its competing phases.", "r²SCAN can give a metal moments that are too large, or that the real one lacks, and can choose the wrong order."], "structure": {"cell": {"a": 3.066, "c": 9.673}, "sites": [["Ta", "2e", 0, 0, 0.331], ["Cr", "1a", 0, 0, 0], ["B", "2d", "1/3", "2/3", 0.5], ["B", "4h", "1/3", "2/3", 0.1568]], "relaxed_in": "r²SCAN", "starting_structure": "a calculated one, made by putting other elements into a structure from the Materials Project or the Crystallography Open Database and relaxing it with the learned potential PET-OMat"}, "values": {"filled_shells": {"Ta 5d": {"electrons_per_atom": 3.9, "centre_eV": -5.04, "lower_mark_eV": -10.6, "upper_mark_eV": -1.1}, "Cr 3d": {"electrons_per_atom": 5.0, "centre_eV": -2.72, "lower_mark_eV": -7.1, "upper_mark_eV": -0.6}, "B 2p": {"electrons_per_atom": 2.5, "centre_eV": -6.47, "lower_mark_eV": -11.3, "upper_mark_eV": -3.2}}, "states_at_the_fermi_level_per_eV_per_atom": 0.2, "mean_states_per_eV_per_atom_in_ranges_from_the_fermi_level": {"−1.5 to 0 eV": 0.27, "−0.3 to 0 eV": 0.2, "0 to 0.3 eV": 0.21, "0 to 1.5 eV": 0.33}, "shares_at_the_fermi_level_percent": {"Ta 5d": 49, "Cr 3d": 24, "B 2p": 24, "the rest": 3}, "states_at_the_fermi_level_per_eV_per_atom_of_its_element": {"Ta 5d": 0.44, "Cr 3d": 0.43, "B 2p": 0.071}}, "ground_state": {"method": "r²SCAN", "program": "our DFT code", "energy_above_hull_meV_per_atom": 35, "magnetic_order": "ferromagnetic"}, "notes_on_the_results": {"notes": ["Within 1.5 eV of the Fermi level the density of states, per eV and atom and averaged over about 0.1 eV, is highest (0.46) at −0.75 eV. It stays above half of that from −1.18 to −0.43 eV. Within 1.5 eV of the Fermi level it is lowest (0.19) at −0.05 eV."]}, "run_times": {"this_property": ["Our DFT code, r²SCAN single point with density of states (9 atoms, 676 k-points, 4,375-point k-mesh for the density of states, spin-polarised): 20 s on 16 vCPUs (AMD EPYC)."]}}